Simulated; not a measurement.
{"conductor": "Zr (hcp)", "boundary": "Σ19 (32-50)[0001] symmetric tilt boundary", "disorientation_deg": 13.2, "series": ["The resistance of grain boundaries in Zr (hcp): symmetric tilt about [0001]", "The resistance of grain boundaries in Zr (hcp): twins by 180° about the boundary's normal", "The resistance of the Σ19 (32-50)[0001] symmetric tilt boundary in hcp conductors"], "method": "Landauer transmission at zero bias between two semi-infinite perfect crystals, from plane-wave PAW DFT in our DFT code, in r²SCAN, PBEsol and LAK (the meta-GGA of Lebeda, Aschebrock and Kümmel), all on one structure. The junction's potential comes from a slab of 175 atoms, with about 15 Å or more of each crystal, k-points that span 38 Å or more, a Gaussian smearing of 0.1 eV and no search for lower electronic states. Each crystal's potential comes from a bulk run of its own. The plane waves fade out smoothly around 300 eV in r²SCAN, 300 eV in PBEsol and 570 eV in LAK. The conductance per area, G, is averaged over the electrons' energies at 300 K, with the atoms at rest, and is summed over 310 inequivalent k-points in r²SCAN, which the program refined. With G₁ and G₂ the perfect crystals' ballistic conductances, the specific resistance is 1/G − (1/G₁ + 1/G₂)/2, a formula that takes the arriving electrons' directions to be randomised. 1 fΩ m² is 10⁻¹⁵ Ω m². In r²SCAN, PBEsol and LAK we left out the program's second self-consistent run, at 300 K and on refined k-points.", "structure_found_by": "The clean boundary is flat, ordered and at 0 K. 11,949 trials on interatomic potentials, ranked by the learned potential PET-MAD, proposed its forms. r²SCAN relaxed the best in a periodic bicrystal, whose boundaries are about 14 Å apart, and this is the lowest that ended soundly, or the simplest that ties with it. It was then set between two perfect crystals at r²SCAN's lattice, which were held at the offset of that bicrystal's grains, and r²SCAN relaxed the 26 Å between them again, in a slab with about 7 Å or more of each.", "tests": "On 15 ordered grain boundaries in 11 conductors, 25 Å of each crystal in the slab changed the resistance by at most 0.5%. Relaxing a region about 10 Å thicker around each of those boundaries changed its resistance by at most 2%. As a second code, SIESTA with TBtrans repeated 200 of our smaller ordered boundaries in PBEsol, on the same structures and by the same formula. Of those, 95 had a guest, and 183 were drawn at random. It gave no result on 2 more. Our DFT code's whole resistance differed from SIESTA's by a median 1.3%, and by at most 20%.", "lab_check": "This method missed its lab check. As a share of what measured polycrystals show for each boundary crossed, which is itself uncertain by up to twofold, the median resistance of clean coincidence boundaries was about 90% in Al, 20% in Cu and 20% in Ni. Against less certain measurements it was about 50% in Au and 80% in Mo. Aluminium's coherent twin resisted 9 times as much as in its one measurement, in each of two programs. Earlier studies by this method missed too, as real boundaries in bulk metals resisted more than the calculated ones.", "doubts": ["Some of these results are doubtful; see the notes after them."], "results": {"r²SCAN": {"specific_resistance_fOhm_m2": 2.71, "conductance_per_fOhm_m2": 0.2099, "perfect_crystal's_ballistic_conductance_per_fOhm_m2": 0.487, "percent_of_channels_reflected": 56.9, "program's_estimate_of_the_k_sum's_error_in_the_conductance_percent": 0.7}, "PBEsol": {"specific_resistance_fOhm_m2": 2.55, "conductance_per_fOhm_m2": 0.2231, "perfect_crystal's_ballistic_conductance_per_fOhm_m2": 0.517, "percent_of_channels_reflected": 56.8, "program's_estimate_of_the_k_sum's_error_in_the_conductance_percent": 0.6}, "LAK": {"specific_resistance_fOhm_m2": 2.75, "conductance_per_fOhm_m2": 0.2061, "perfect_crystal's_ballistic_conductance_per_fOhm_m2": 0.475, "percent_of_channels_reflected": 56.6, "program's_estimate_of_the_k_sum's_error_in_the_conductance_percent": 0.7}}, "range_across_methods_as_percent_of_their_mean": 7.5, "resistivity_that_one_such_boundary_across_a_line_every_10_nm_would_add_uOhm_cm": {"r²SCAN": 27.1, "PBEsol": 25.5, "LAK": 27.5}, "copper_calculated_likewise": {"boundary": "Σ5 (210)[001] symmetric tilt boundary", "specific_resistance_fOhm_m2": {"r²SCAN": 0.142, "PBEsol": 0.14, "LAK": 0.146}, "this_boundary's_over_that": {"r²SCAN": 19, "PBEsol": 18, "LAK": 19}}, "the_boundary": {"about": "In r²SCAN, for the clean boundary in the periodic bicrystal. A bond joins atoms within 3.9 Å. An atom is disturbed if its neighbours lie, as a root mean square, over a tenth of the shortest bond from their places in either grain. The grains are distorted even in their middles, so the bicrystal's two boundaries interact. ", "lattice_constants_A": [3.245, 3.245, 5.154], "energy_J_m2": 0.505, "excess_volume_A3_per_A2": 0.04, "repeat's_area_A2": 72.9, "the_boundary's_plane_is": "a mirror", "disturbed_atoms_per_nm2": 17.8, "net_bonds_missing_per_nm2": 0.0, "shortest_distances_A": {"bicrystal": {"Zr–Zr": 2.86}, "bulk": {"Zr–Zr": 3.19}}}, "its_electrons": {"method": "r²SCAN", "percent_reflected_at_0.15_eV_below_the_Fermi_level_at_it_and_0.15_eV_above": [53, 57, 55]}, "structure": {"repeat_in_the_plane_A": [[5.154, 0.0, 0.0], [0.0, 14.145, 0.0]], "lower_crystal": {"fills_the_heights_below_A": 0.827, "vectors_A": [[5.154, 0.0, 0.0], [0.0, 14.145, 0.0], [0.0, 5.5836, 0.6447]], "atoms_A": [["Zr", 1.289, 13.214, 6.845], ["Zr", -1.289, 15.076, 7.06]]}, "atoms_between_A": [["Zr", 1.289, 5.389, 1.044], ["Zr", 3.866, 7.26, 1.236], ["Zr", 1.289, 10.994, 1.643], ["Zr", 3.866, 12.853, 1.969], ["Zr", 1.289, 2.394, 2.373], ["Zr", 3.866, 4.264, 2.548], ["Zr", 1.289, 8.005, 2.945], ["Zr", 3.866, 9.901, 3.155], ["Zr", 1.289, 13.59, 3.711], ["Zr", 3.866, 1.283, 3.918], ["Zr", 1.289, 5.01, 4.278], ["Zr", 3.866, 6.878, 4.433], ["Zr", 1.289, 10.643, 4.818], ["Zr", 3.866, 12.476, 5.34], ["Zr", 1.289, 2.025, 5.671], ["Zr", 3.866, 3.875, 5.794], ["Zr", 1.289, 7.655, 6.116], ["Zr", 3.866, 9.527, 6.289], ["Zr", 1.289, 13.252, 7.075], ["Zr", 3.866, 0.906, 7.258], ["Zr", 1.289, 4.699, 7.492], ["Zr", 3.866, 6.504, 7.592], ["Zr", 1.289, 10.282, 7.887], ["Zr", 3.866, 12.078, 8.864], ["Zr", 1.289, 1.786, 8.945], ["Zr", 3.866, 3.587, 9.026], ["Zr", 1.289, 7.375, 9.26], ["Zr", 3.866, 9.111, 9.361], ["Zr", 1.289, 13.187, 10.524], ["Zr", 3.866, 0.726, 10.582], ["Zr", 1.289, 4.509, 10.708], ["Zr", 3.866, 6.257, 10.763], ["Zr", 1.289, 10.302, 10.871], ["Zr", 1.289, 1.709, 12.259], ["Zr", 3.866, 11.969, 12.228], ["Zr", 3.866, 3.444, 12.284], ["Zr", 1.289, 7.353, 12.352], ["Zr", 3.866, 8.987, 12.394], ["Zr", 3.866, 6.211, 13.905], ["Zr", 1.289, 4.487, 13.905], ["Zr", 1.289, 10.294, 13.905], ["Zr", 3.866, 0.659, 13.905], ["Zr", 1.289, 13.154, 13.905], ["Zr", 3.866, 8.987, 15.415], ["Zr", 1.289, 7.353, 15.458], ["Zr", 3.866, 3.444, 15.526], ["Zr", 3.866, 11.969, 15.582], ["Zr", 1.289, 1.709, 15.551], ["Zr", 1.289, 10.302, 16.939], ["Zr", 3.866, 6.257, 17.047], ["Zr", 1.289, 4.509, 17.101], ["Zr", 3.866, 0.726, 17.228], ["Zr", 1.289, 13.187, 17.286], ["Zr", 3.866, 9.111, 18.449], ["Zr", 1.289, 7.375, 18.549], ["Zr", 3.866, 3.587, 18.784], ["Zr", 1.289, 1.786, 18.865], ["Zr", 3.866, 12.078, 18.946], ["Zr", 1.289, 10.282, 19.922], ["Zr", 3.866, 6.504, 20.218], ["Zr", 1.289, 4.699, 20.318], ["Zr", 3.866, 0.906, 20.552], ["Zr", 1.289, 13.252, 20.735], ["Zr", 3.866, 9.527, 21.521], ["Zr", 1.289, 7.655, 21.694], ["Zr", 3.866, 3.875, 22.016], ["Zr", 1.289, 2.025, 22.139], ["Zr", 3.866, 12.476, 22.47], ["Zr", 1.289, 10.643, 22.992], ["Zr", 3.866, 6.878, 23.377], ["Zr", 1.289, 5.01, 23.531], ["Zr", 3.866, 1.283, 23.891], ["Zr", 1.289, 13.59, 24.098], ["Zr", 3.866, 9.901, 24.654], ["Zr", 1.289, 8.005, 24.864], ["Zr", 3.866, 4.264, 25.261], ["Zr", 1.289, 2.394, 25.437], ["Zr", 3.866, 12.853, 25.84], ["Zr", 1.289, 10.994, 26.167], ["Zr", 3.866, 7.26, 26.574], ["Zr", 1.289, 5.389, 26.766]], "upper_crystal": {"fills_the_heights_above_A": 26.982, "vectors_A": [[-5.154, 0.0, 0.0], [0.0, -14.145, 0.0], [0.0, -5.5836, 0.6447]], "atoms_A": [["Zr", 3.866, 0.931, 20.75], ["Zr", 6.443, -0.931, 20.965]]}}, "notes_on_the_results": {"doubts": ["Few or none of the search's random starts led straight to this form, so a lower one may well exist.", "A lower candidate was set aside, since its grains had distorted to their middles or its relaxation hadn't ended.", "The bicrystal in which it was searched was distorted even in its grains' middles, so thicker grains may have another form.", "An atom moved by 0.4 Å in the last relaxation, so this form differs from the bicrystal's."]}, "run_times": ["r²SCAN relaxation between two leads, in our DFT code (125 atoms): 270 s on 32 vCPUs (AMD EPYC).", "r²SCAN transmission in our DFT code (175 atoms): 2,335 s on 32 vCPUs (Intel Xeon).", "PBEsol transmission in our DFT code (175 atoms): 3,106 s on 32 vCPUs (Intel Xeon).", "LAK transmission in our DFT code (175 atoms): 5,359 s on 32 vCPUs (Intel Xeon)."]}